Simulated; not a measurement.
{"formula": "NaSmP2S6", "space_group": "P2_1/c", "property": "relaxed structure and ground state", "method": {"name": "revPBE+D3", "program": "our DFT code", "in_general": "The crystal is relaxed with density functional theory in our DFT code, a plane-wave PAW code, using revPBE+D3, with spin. That is revPBE, a GGA functional, with the D3(BJ) correction for dispersion forces. DFT starts from a learned potential's guess (PET-MAD or PET-OMat) where that lies near the starting structure, and from the starting structure too where the guess goes far. A few collinear magnetic orders are tried wherever a moment survives, and the relaxation keeps the starting symmetry unless such an order lowers it. All this is at 0 K, for perfectly ordered crystals, without zero-point energy, spin–orbit coupling or a Hubbard U.", "caveats": ["Sm's empty 4f level may really lie below the conduction band, and narrow the gap.", "Holding 4f in the core can leave false steps in formation energy against La and Lu, which keep it in the valence. We haven't measured them in revPBE+D3. A frozen 4f shell overstates the lanthanides' contraction. In our r²SCAN tests against measured cells, insulators' volumes were typically 2% too large with Pr or Nd and 1 to 2% too small with Dy to Tm, against 0.5% too large with Y, La or Lu.", "Our PAW files hold the 4f electrons of Sm in the core, as those of a trivalent ion, so its 4f moments and levels are left out unless a method treats that shell by name."]}, "notes": ["Sm is calculated as trivalent, with its 4f electrons held in the core, so their moment and levels are left out. Its PAW file is pslibrary's, regenerated by Quantum ESPRESSO 7.5's atomic code with an added f projector that was set by agreement with VASP."], "values": {"volume_Å3_per_atom": 20.62, "density_g_per_cm3": 3.44, "formation_energy_eV_per_atom": -1.021, "band_gap_eV": 2.76, "least_direct_gap_eV": 2.85, "magnetic_order_without_4f_moments": "none"}, "structure": {"cell": {"a": 11.302, "b": 7.194, "c": 10.894, "beta": 111.35}, "sites": [["Na", "4e", 0.1426, 0.1095, 0.3838], ["Sm", "4e", 0.3437, 0.6112, 0.5894], ["P", "4e", 0.1857, 0.615, 0.2464], ["P", "4e", 0.3211, 0.1072, 0.7503], ["S", "4e", 0.0772, 0.5024, 0.3365], ["S", "4e", 0.1109, 0.6978, 0.0563], ["S", "4e", 0.2076, 0.1981, 0.1321], ["S", "4e", 0.3038, 0.6801, 0.8523], ["S", "4e", 0.4063, 0.1942, 0.9409], ["S", "4e", 0.4495, 0.5184, 0.1838]], "relaxed_in": "revPBE+D3", "starting_structure": "a measured one from the Crystallography Open Database", "before_relaxation": {"space_group": "P2_1/c", "cell": {"a": 11.579, "b": 7.299, "c": 11.072, "beta": 111.3}, "sites": [["Na", "4e", 0.1397, 0.109, 0.3791], ["Sm", "4e", 0.3461, 0.6099, 0.5906], ["P", "4e", 0.1927, 0.6145, 0.2493], ["P", "4e", 0.3232, 0.1036, 0.7495], ["S", "4e", 0.0879, 0.5068, 0.3385], ["S", "4e", 0.1191, 0.7004, 0.0651], ["S", "4e", 0.216, 0.2029, 0.1333], ["S", "4e", 0.307, 0.6853, 0.8547], ["S", "4e", 0.407, 0.1877, 0.9356], ["S", "4e", 0.4491, 0.5197, 0.1857]]}}, "measured": ["Measured at an unlisted temperature: a = 11.579 Å, b = 7.299 Å, c = 11.072 Å and β = 111.30° (Goh et al., Journal of Solid State Chemistry 160, 195, 2001; COD 1526110). The relaxed volume is 5.4% smaller. In the measured cell, the relaxed fractional coordinates put every atom within 0.13 Å of its measured place."], "notes_on_the_results": {"notes": ["Relaxed NaSmP₂S₆: space group P2_1/c, 40 atoms in the primitive cell, 20.62 Å³ per atom, 3.44 g/cm³", "Neighbours: Na has 8 S at 2.86 to 3.23 Å. Sm has 9 S at 2.84 to 3.35 Å. P1 and P2 have 3 S at 2.00 to 2.05 Å and 1 P at 2.20 Å. S1 has 1 P at 2.00 Å, 2 Na at 2.86 and 2.92 Å and 1 Sm at 3.35 Å. S2 and S3 have 1 P at 2.02 Å, 1 Sm at 2.84 to 2.87 Å and 2 Na at 2.88 to 3.23 Å. S4 and S5 have 1 P at 2.04 Å, 1 Na at 2.87 to 3.15 Å and 2 Sm at 2.88 to 3.10 Å. S6 has 1 P at 2.05 Å and 2 Sm at 2.87 and 2.95 Å. The shortest Na–P distance is 3.46 Å and Sm–P 3.50 Å.", "Formation energy: −1.021 eV per atom, from bcc Na (space group Im-3m), rhombohedral Sm (space group R-3m), black P (space group Cmce; measured enthalpies usually start from red P or else from white P, which lies higher) and orthorhombic S₈ (space group Fddd).", "Holding 4f in the core can leave false steps in formation energy against La and Lu, which keep it in the valence. We haven't measured them in revPBE+D3. A frozen 4f shell overstates the lanthanides' contraction. In our r²SCAN tests against measured cells, insulators' volumes were typically 2% too large with Pr or Nd and 1 to 2% too small with Dy to Tm, against 0.5% too large with Y, La or Lu. Sm's empty 4f level may really lie below the conduction band, and narrow the gap.", "Magnetism: no moments survive from a start with parallel spins. Sm's 4f moment is left out, since its 4f electrons are held in the core.", "Band gap (revPBE+D3): 2.76 eV, indirect, from a point near k = (0.36, 0.29, −0.42) to a point near k = (0.02, 0, −0.4). The least direct gap is 2.85 eV, at Γ. Here k is in the reciprocal axes of the conventional cell."]}, "run_times": {"this_calculation": ["The learned potential PET-OMat, first guess at the structure, which DFT may not use (40 atoms): 16 s on 4 vCPUs (AMD EPYC).", "Our DFT code, revPBE+D3 single point, 2 runs (40 atoms): 16 s (48 k-points) and 38 s (12 k-points, spin-polarised) on 16 vCPUs (Intel Xeon).", "Our DFT code, revPBE+D3 relaxation (40 atoms, 12 k-points, 8 steps): 1.7 min on 16 vCPUs (Intel Xeon).", "Our DFT code, revPBE+D3 single point with band energies, 3 runs (40 atoms, 18 k-points): from 35 s (bands at 26 k-points) to 63 s (bands at 61 k-points) on 16 vCPUs (Intel Xeon), summing to 2.4 min.", "s-dftd3, D3 dispersion energies at several volumes (40 atoms): 1 s on 4 vCPUs (AMD EPYC).", "Together these used 82 vCPU-minutes."]}}